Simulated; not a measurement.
{"subject": "Diffusion of one Ag adatom on Ta(110) under 1.5% of biaxial compression", "series": ["Adatoms on Ta(110) under 1.5% of biaxial compression, in which the adatom changes", "Ag adatoms on Ta(110), under strain, in which the biaxial strain changes"], "substrate": "The cell has Ta₆₄ and one adatom, in 11.24 × 11.24 Å at 109°, and is 22.5 Å high. It was cut from the bcc crystal (a = 3.294 Å in r²SCAN+rVV10), with close-packed rows along x, and its lowest 32 atoms are held. The clean slab was relaxed in each semilocal method, also from one random shake, which found nothing lower by over 0.02 eV. No other reconstruction was tried, whatever the real face does.", "method": {"r²SCAN+rVV10": "Plane-wave PAW in the DFT code, with a cutoff of 450 eV (the middle of a smooth one), 3 × 3 k-points centred on Γ, Gaussian smearing of 0.15 eV extrapolated to zero, and a dipole correction. Sites and saddles were run without spin, unless a test of each found a lower magnetic state. Each site and saddle is converged to 0.03 eV/Å on DFT's own forces, and each saddle's DFT curvature along its path is negative or nearly zero, unless a doubt says otherwise. Forces had an SCF tolerance of 1e-6 eV an atom, which is looser than the default. Each energy had the default, and the program's search for lower electronic states.", "PBEsol": "Converged in the same way at its own lattice constant (-0.4%), with a cutoff of 420 eV. Its points began at r²SCAN+rVV10's, and it had no search of its own for other sites or paths.", "RPBE": "Converged in the same way at its own lattice constant (+1.4%), with a cutoff of 420 eV. Its points began at r²SCAN+rVV10's, and it had no search of its own for other sites or paths.", "search": "The learned potential PET-MAD-S v1.6.0 and then PET-OMAD-S v1.0.0, corrected to this case's 11 r²SCAN+rVV10 points, proposed the structures. From 6 unlike places it found 1 site and traced 2 paths between sites, and 2 exchanges with one surface atom, of which DFT followed the lowest if it came within about 0.6 eV of the hops. Every energy here is DFT's, but which sites a saddle joins, and the stability of each point in other directions, rest on that corrected potential. An exchange that DFT didn't follow can still end far below the adatom's lowest site.", "left_out": "The energies have no zero-point or thermal part, and no spin–orbit coupling. The cell is neutral, and the surface has no defects but those named."}, "known_errors": ["No measurement on a strained, capped, alloyed or partly covered metal was compared. Against 87 measured barriers on flat faces, mostly of metals, r²SCAN+rVV10's median error is 26% (0.08 eV), more often too high than too low, which misses our mark of 20%. Between cases that share an adatom or a substrate and differ by over 0.1 eV, it has the right order in 169 of 186 pairs, with a mean error of 47% of the mean difference. The measurements have errors too, and those of different laboratories sometimes differ severalfold. On the 67 that all three have, the median errors are 25% in r²SCAN+rVV10, 26% in PBEsol and 19% in RPBE.", "Against 26 measured adsorption energies of metal atoms, nearly all on metals, r²SCAN+rVV10's median error is 26% (0.53 eV; always guessing the measured median gives 15%), and it binds too strongly in 21. That misses our mark of 10%.", "A harder search from other starts, begun on another potential, was made for 24 random cases of this sort. It changed none of 31 barriers by over 0.03 eV, and 2 more had a value in only one of the searches. Rearranged structures are only met by chance, and it met one over 0.1 eV below the usual search's lowest in 1 of those cases. In one its lowest site was 1.6 eV (20%) higher.", "In 15 random cases on flat metals, two more layers with a finer k-mesh and more vacuum changed barriers by a mean of 0.01 eV (2% of their mean size) and at most 0.03 eV, and adsorption energies by a mean of 0.04 eV (1% or less of their mean size) and at most 0.14 eV. In 1 case the larger cell gave no barrier. In one more the two cells' lowest sites were unlike structures, 2.8 eV apart.", "In 11 random cases on flat metals, a wider cell changed barriers by a mean of 0.01 eV (3% of their mean size) and at most 0.07 eV, and adsorption energies by a mean of 0.04 eV (1% of their mean size) and at most 0.11 eV. In one more the two cells' lowest sites were unlike structures, 1.1 eV apart."], "meanings": "An adsorption energy is from the clean slab and the free atom, and is negative where the atom binds. A barrier for hopping is the highest saddle on the lowest route that was found from the adatom's lowest site to a copy of it, less that site's energy. A structure counts as rearranged, and not as a site, if an atom of the slab has left its place, or if the adatom lies over 2 Å below where it would touch the slab from above (by covalent radii).", "energies_eV": {"barrier for hopping, in the easiest direction": {"r²SCAN+rVV10": 0.273, "PBEsol": 0.284, "RPBE": 0.228}, "adsorption energy": {"r²SCAN+rVV10": -3.488, "PBEsol": -3.36, "RPBE": -2.613}}, "agreement_between_methods": ["The barrier for hopping spans 0.056 eV among these 3 methods, or 21% of their mean size.", "The adsorption energy spans 0.875 eV among these 3 methods, or 28% of their mean size.", "They agree on the sign of each energy that more than one of them gives."], "rates_per_second": {"about": "At 25, 100, 250 and 400 °C, for crossing one copy of that saddle from the site that its barrier counts from, by transition-state theory with no tunnelling or recrossing. Every method takes r²SCAN+rVV10's prefactors, which treat the adatom alone, on a held slab, as a quantum harmonic oscillator. The prefactors haven't been checked against measurements, and an error of 0.1 eV in a barrier changes a rate 49-fold at 25 °C and 5.6-fold at 400 °C.", "hopping, in the easiest direction": {"prefactor": "1.1e12, 1.1e12, 1.1e12, 1.1e12 (from vibrations of 1.0, 2.4 and 3.9 THz at the site, and 2.2 and 4.0 THz across the saddle)", "r²SCAN+rVV10": "2.6e7, 2.2e8, 2.5e9, 9.6e9", "PBEsol": "1.7e7, 1.6e8, 2.0e9, 7.9e9", "RPBE": "1.5e8, 8.8e8, 6.8e9, 2.1e10", "fastest_over_slowest": "8.8, 5.7, 3.5, 2.6"}}, "routes_in_r²SCAN+rVV10": {"barrier for hopping, in the easiest direction": "Routes of this height span the whole plane. On the corrected potential one of them has 1 move, of 2.8 Å, and advances by (2.8, 0.0) Å."}, "sites_and_saddles_in_r²SCAN+rVV10": {"lowest site": {"place": "a long bridge (the lattice's own site)", "nearest_neighbours_A": "2 Ta at 2.75, 2 Ta at 3.09", "height_over_the_clean_slab's_outermost_atom_A": 2.16, "most_displaced_atom_of_the_slab": "Ta, by 0.09 Å", "adatom's_Bader_charge_e": -0.4, "adatom's_Hirshfeld_moment_muB": 0.0, "change_in_the_work_function_eV": -0.35, "atoms_around_the_adatom_A": "Ag 0.00 0.00 0.00; Ta 0.99 1.40 -2.16; Ta -0.99 -1.40 -2.16; Ta -1.84 1.30 -2.12; Ta 1.84 -1.30 -2.12; Ta 0.00 0.00 -4.42"}, "saddle of the hop": {"energy_over_the_lowest_site_eV": 0.273, "place": "a short bridge", "nearest_neighbours_A": "2 Ta at 2.72", "height_over_the_clean_slab's_outermost_atom_A": 2.25, "most_displaced_atom_of_the_slab": "Ta, by 0.08 Å", "adatom's_Bader_charge_e": -0.36, "adatom's_Hirshfeld_moment_muB": 0.0, "change_in_the_work_function_eV": -0.36, "adatom's_rough_share_of_the_motion_along_the_path": 0.98, "atoms_around_the_adatom_A": "Ag 0.00 0.00 0.00; Ta -1.47 -0.01 -2.29; Ta 1.47 0.00 -2.29; Ta 0.46 2.62 -2.18; Ta -0.46 -2.62 -2.18; Ta -2.35 2.66 -2.23; Ta 2.35 -2.66 -2.23"}}, "clean_surface": {"work_function_eV": {"r²SCAN+rVV10": 5.06, "PBEsol": 4.91, "RPBE": 4.71}, "top_layer's_d_band_centre_from_the_Fermi_level_eV": {"r²SCAN+rVV10": {"Ta": 1.24}}}, "free_atom": {"moment_muB": {"r²SCAN+rVV10": 1.0, "PBEsol": 1.0, "RPBE": 1.0}}, "run_times": ["r²SCAN+rVV10 relaxation of a bulk metal in the DFT code (1 atoms): 12 s on 8 vCPUs (AMD EPYC).", "r²SCAN+rVV10 relaxation of a clean slab (64 atoms): 818 s on 16 vCPUs (AMD EPYC).", "search for sites and paths on the learned potential PET-MAD-S v1.6.0 (65 atoms): 149 s on 8 vCPUs (AMD EPYC).", "r²SCAN+rVV10 single points that steer the search in the DFT code, 3 runs (65 atoms): 97 to 244 s each on 16 vCPUs (AMD EPYC).", "search for sites and paths on the learned potential PET-OMAD-S v1.0.0, corrected to the DFT points so far, 3 runs (65 atoms): 109 to 246 s each on 8 vCPUs (AMD EPYC).", "r²SCAN+rVV10 points that settle a minimum, and its search for lower states, in the DFT code (65 atoms): 1,143 s on 16 vCPUs (Intel Xeon).", "r²SCAN+rVV10 points that settle a saddle, and its search for lower states, in the DFT code (65 atoms): 2,093 s on 16 vCPUs (Intel Xeon).", "r²SCAN+rVV10 single point of a clean slab, with the search for lower states, in the DFT code (64 atoms): 825 s on 16 vCPUs (AMD EPYC).", "r²SCAN+rVV10 states of a free atom in the DFT code (1 atoms): 28 s on 8 vCPUs (AMD EPYC).", "r²SCAN+rVV10 single points for the adatom's vibrations in the DFT code, 2 runs (65 atoms): 330 to 359 s each on 16 vCPUs (AMD EPYC).", "PBEsol relaxation of a bulk metal in the DFT code (1 atoms): 8 s on 8 vCPUs (AMD EPYC).", "PBEsol relaxation of a clean slab, 2 runs (64 atoms): 75 to 944 s each on 16 vCPUs (AMD EPYC, AMD EPYC 9755).", "PBEsol single point of a clean slab, with the search for lower states, in the DFT code (64 atoms): 721 s on 16 vCPUs (Intel Xeon).", "PBEsol states of a free atom in the DFT code (1 atoms): 9 s on 8 vCPUs (AMD EPYC).", "PBEsol points that settle a minimum, and its search for lower states, in the DFT code (65 atoms): 389 s on 16 vCPUs (AMD EPYC).", "PBEsol points that settle a saddle, and its search for lower states, in the DFT code (65 atoms): 542 s on 16 vCPUs (AMD EPYC).", "RPBE relaxation of a bulk metal in the DFT code (1 atoms): 9 s on 8 vCPUs (AMD EPYC).", "RPBE relaxation of a clean slab, 2 runs (64 atoms): 109 to 583 s each on 16 vCPUs (AMD EPYC, Intel Xeon).", "RPBE single point of a clean slab, with the search for lower states, in the DFT code (64 atoms): 486 s on 16 vCPUs (AMD EPYC).", "RPBE states of a free atom in the DFT code (1 atoms): 10 s on 8 vCPUs (AMD EPYC).", "RPBE points that settle a minimum, and its search for lower states, in the DFT code (65 atoms): 674 s on 16 vCPUs (Intel Xeon).", "RPBE points that settle a saddle, and its search for lower states, in the DFT code (65 atoms): 1,727 s on 16 vCPUs (Intel Xeon)."]}